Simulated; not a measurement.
{"formula": "Rb2CrBr6", "space_group": "Fm-3m", "property": "band gap", "method": {"name": "HSE06, without phonons or spin–orbit coupling", "program": "dft", "known_error": "In our tests HSE06 left no gap in two magnets that are measured to have one of about 1 eV or more."}, "notes": ["The calculation keeps the crystal's symmetry, so it could miss a gap that needs orbitals or charges to order, or atoms to pair.", "The remaining notes are on the crystal's structure and ground state.", "r²SCAN+U+rVV10 can choose the wrong magnetic order, or give one to a crystal that really has none."], "caution": "The crystal's structure or ground state is in some doubt; see the notes after the results.", "values": {"band_gap_eV": 0.0, "sizes_of_the_largest_moments_within_atomic_spheres_μB": {"Cr": 2.89}}, "structure": {"cell": {"a": 10.29}, "sites": [["Rb", "8c", 0.25, 0.25, 0.25], ["Cr", "4a", 0, 0, 0], ["Br", "24e", 0.2429, 0, 0]], "relaxed_in": "r²SCAN+U+rVV10 (U = 1 eV on Cr)", "starting_structure": "a calculated one from the Alexandria database"}, "ground_state": {"method": "r²SCAN+U+rVV10", "program": "dft", "energy_above_hull_meV_per_atom": 57, "band_gap_eV": 0.0, "magnetic_order": "antiferromagnetic", "kind_of_order_is_decided_in_this_method": false}, "notes_on_the_results": {"notes": ["The remaining notes are on the crystal's structure and ground state.", "The magnetic order is undecided, since the lowest states are too close to rank with confidence.", "The crystal comes out as a metal with its U, which suits insulators: a U favours moments, and an order of charges or orbitals that would open a gap can be missed."]}, "run_times": {"this_property": ["HSE06 single point with band energies, 2 runs (18 atoms, 32 k-points, bands at 2 k-points, spin-polarised): 56 to 69 s each on 32 vCPUs (Intel Xeon).", "PBEsol+U single point, 6 runs (18 atoms, 4 k-points, spin-polarised): 9 to 12 s each on 4 vCPUs (Intel Xeon), summing to 65 s.", "PBEsol+U search for the lowest filling of the orbitals (18 atoms, 4 k-points, spin-polarised, light settings): 9 s on 4 vCPUs (Intel Xeon).", "Together these used 72 vCPU-minutes."]}}